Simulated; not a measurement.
{"formula": "Pd2Ge", "space_group": "P-62m", "property": "dilute substitutional solute", "of": {"solute": "B", "on_the_site_of": "Ge"}, "method": {"name": "r²SCAN supercell, relaxed in a fixed cell and corrected for its strain", "program": "dft", "known_error": "In pure non-magnetic metals, plain r²SCAN missed 22 measured heats of solution by 0.13 eV on average and up to 0.5, 32 changes of volume by 0.6 Å³ and up to 3.8, with transition metals' the worst, and 18 bindings with a vacancy by 0.07 eV and up to 0.2, and all three heats at saturation were 0.3 to 0.7 eV too high; no compound was checked."}, "notes": ["One atom of B took the place of one of Ge in a supercell of 54 atoms that repeats every 9.7 Å, and the atoms were relaxed in the fixed cell. Each of two unlike sites was calculated.", "An element's sites are numbered in the order in which the structure lists them."], "caution": "Some of these results are doubtful; see the notes after them.", "structure": {"cell": {"a": 6.671, "c": 3.514}, "sites": [["Pd", "3f", 0.3931, 0, 0], ["Pd", "3g", 0.733, 0, 0.5], ["Ge", "1a", 0, 0, 0], ["Ge", "2d", "1/3", "2/3", 0.5]], "relaxed_in": "r²SCAN", "starting_structure": "a calculated one from the Materials Project"}, "values": {"replaces": "Ge", "site": ["Ge", "1a", 0, 0, 0], "heat_of_solution_from_its_element_eV": 0.02, "chemical_potential_of_the_replaced_atom_for_that_heat_from_its_element_eV": -1.15, "heat_of_solution_at_saturation_eV": 0.44, "change_of_volume_Å3_per_solute_atom": -10.5}, "ground_state": {"method": "r²SCAN", "program": "dft", "energy_above_hull_meV_per_atom": 0, "magnetic_order": "none"}, "notes_on_the_results": {"notes": ["Its heat of solution on Ge1 is 0.02 eV, counted from α-rhombohedral B (space group R-3m). That is for the growth of the host that favours the solute most, with a chemical potential, counted from the element at 0 K, of −1.15 eV for Ge, in equilibrium with solid Pd₂₁Ge₈ from the Materials Project. The heat would be 0.44 eV on Ge2. At saturation the heat on Ge1 is 0.44 eV, with chemical potentials, counted from the elements at 0 K, of −0.41 eV for B and −1.15 eV for Ge, in equilibrium with solid Pd₂B from the Materials Project. The higher the heat at saturation, the less dissolves there. The other elements' sites weren't calculated, and may be cheaper.", "With the B on Ge1, relaxing moves the nearest atoms: 9 Pd by between 0.24 Å inwards and 0.10 Å outwards. The B stays on the site, and as nearest neighbours has 9 Pd at 2.26 to 2.72 Å. By the cell's stress and the host's bulk modulus, each atom of B would shrink the crystal by 10.5 Å³, or 70% of a mean atom's volume. For the fixed cell's strain, 0.05 eV has been taken off its energy there. For a large misfit, larger cells changed the heats by up to 0.2 eV in our three tests, and may change them by more. This state has no moments, and no run started with one on the solute.", "On Ge2 the B would change the volume by −6.0 Å³, ends 0.68 Å off the site, and has 6 Pd at 2.22 Å.", "No site between the atoms was calculated, and B usually prefers one in a metal. Each cell was relaxed again after the B had been pushed 0.3 Å off its place, so that no symmetry could hold it. That gained no more than 0.02 eV. A lower form may still have been missed. Zero-point motion and the entropy of vibrations are left out.", "The remaining notes are on the crystal's structure and ground state.", "Learned potentials relaxed some other structures of this formula and put them higher, and DFT didn't calculate them, so one may still be lower."]}, "run_times": {"this_property": ["Choice of a supercell: 2 s on 16 vCPUs (AMD EPYC).", "r²SCAN single point (9 atoms, 1,050 k-points): 47 s on 16 vCPUs (AMD EPYC).", "r²SCAN single point, 6 runs: from 36 s (9 atoms, 1,050 k-points) to 95 s (54 atoms, 175 k-points) on 16 vCPUs (AMD EPYC), summing to 6.5 min.", "r²SCAN relaxation in a fixed cell, 6 runs (54 atoms, 3×3×3 k-mesh): from 38 s to 1.7 min (both of those: 5 steps) on 16 vCPUs (AMD EPYC), summing to 6.0 min.", "Together these used 3.6 vCPU-hours.", "Its runs, timed or not, include those on the perfect crystal, but not any shared ones behind its elements' energies and its competing phases."]}}